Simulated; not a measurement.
{"formula": "LaPtIn6", "space_group": "P4/mmm", "property": "electric field gradients and quadrupole couplings", "method": {"name": "r²SCAN", "program": "dft", "known_error": "These runs use's own PAW data, which differ from the ground state's."}, "notes": ["The gradients are for atoms at rest. Vzz is the tensor's principal value of largest size. A coupling is the size of eQVzz/h, for the isotope's tabulated quadrupole moment Q (Stone, IAEA, INDC(NDS)-0833, 2021). A site's number counts its element's sites in the structure's order.", "Spin–orbit coupling is left out, which can move the gradients at and beside Pt and In. In our tests it moved some heavy elements' by next to nothing, and Bi's in Bi₂Se₃ by over half.", "At La, In1 and In2, a coarser mesh of k-points may change the gradient by up to a quarter, or by 0.04 × 10²¹ V/m² where it is small.", "We haven't compared a gradient at Pt with measurement, so the known error doesn't cover it."], "structure": {"cell": {"a": 4.684, "c": 9.189}, "sites": [["La", "1a", 0, 0, 0], ["Pt", "1b", 0, 0, 0.5], ["In", "2h", 0.5, 0.5, 0.1466], ["In", "4i", 0, 0.5, 0.3352]], "relaxed_in": "r²SCAN", "starting_structure": "a calculated one from the Alexandria database"}, "values": {"sites": {"La": {"Vzz_1e21_V_per_m2": 7.27, "asymmetry": 0.0, "isotope": "139La", "quadrupole_coupling_size_MHz": 36.2, "highest_NQR_line_MHz": 7.76}, "Pt": {"Vzz_1e21_V_per_m2": 4.68, "asymmetry": 0.0, "Vzz_axis": "along c"}, "In1": {"Vzz_1e21_V_per_m2": -1.51, "asymmetry": 0.0, "isotope": "115In", "quadrupole_coupling_size_MHz": 28.1, "highest_NQR_line_MHz": 4.69}, "In2": {"Vzz_1e21_V_per_m2": 11.2, "asymmetry": 0.24, "isotope": "115In", "quadrupole_coupling_size_MHz": 210, "highest_NQR_line_MHz": 34.8}}}, "ground_state": {"method": "r²SCAN", "program": "dft", "energy_above_hull_meV_per_atom": 48, "magnetic_order": "none"}, "notes_on_the_results": {"notes": ["By Löwdin's projections in the DFT code, Pt's d orbitals hold 9.09 electrons, and dxy + dx²−y² − (dxz + dyz)/2 − dz² is −0.03, with z along the axis of Vzz. These counts move charge from anions to cations, so they compare only between sites with like neighbours, and to about 0.03 electron. A positive imbalance makes Vzz more positive, but uneven p orbitals, which aren't counted, often outweigh it.", "The gradient at Pt is what is left of large parts that cancel."]}, "run_times": {"this_property": ["r²SCAN single point with electric field gradients (8 atoms, 1,960 k-points): 70 s on 4 vCPUs (Intel Xeon).", "r²SCAN single point with electric field gradients on a coarser k-mesh as a check (8 atoms, 968 k-points): 16 s on 4 vCPUs (Intel Xeon).", "r²SCAN single point (8 atoms, 432 k-points): 24 s on 4 vCPUs (Intel Xeon).", "Together these used 7.3 vCPU-minutes."]}}